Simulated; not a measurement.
{"formula": "K3Pr2DyTe6", "space_group": "C2/m", "property": "relaxed structure and formation energy", "method": {"name": "r²SCAN+rVV10", "program": "our DFT code"}, "notes": ["A learned potential took the relaxation's first steps, and DFT finished it. No distortion of lower symmetry was looked for, except any that an order of spins or orbitals brings, so the crystal may be unstable against one.", "The values with spin–orbit coupling rest on a further run, with no atom moved. All the others leave it out. In our tests on six compounds, our DFT code and VASP differed by 0.01 eV per atom on average in the coupling's effect on the formation energy.", "The hull is built from a list of measured and predicted phases of these elements, in the same method. Most of those were relaxed by a learned potential and then loosely by DFT, which in a few left the potential's cell as it was.", "A label such as K1 counts that element's sites, in the structure's order.", "The formation energy is relative to bcc K, double hcp Pr, hcp Dy (taken without spin, though weak 5d moments would lower that metal by about 20 meV per atom in r²SCAN with 4f frozen) and trigonal Te.", "Our list of phases has no other structure of this formula, so none was compared.", "Pr and Dy are calculated as trivalent, with their 4f electrons held in the core, so those moments and levels are left out. Their PAW files are pslibrary's, regenerated with an added f projector that was set by agreement with VASP.", "Holding 4f in the core leaves false steps in formation energy from one lanthanide to the next. The energy above the hull mostly cancels these steps. A frozen 4f shell overstates the lanthanides' contraction. In our r²SCAN tests against measured cells, insulators' volumes were typically 2% too large with Pr or Nd and 1 to 2% too small with Dy to Tm, against 0.5% too large with Y, La or Lu.", "The gap in r²SCAN+rVV10 is typically 20 to 30% too narrow, by our tests.", "With spin–orbit coupling a gap in r²SCAN+rVV10 is usually too narrow, so it needn't be nearer the real one than the gap without.", "Its values with spin–orbit coupling are our DFT code's without it, plus the changes that VASP finds in r²SCAN, since our DFT code can't add it with our PAW files that hold 4f electrons in the core."], "values": {"formation_energy_eV_per_atom": -1.665, "energy_above_hull_meV_per_atom": 3, "band_gap_eV": 1.52, "gap_is_direct": false, "least_direct_gap_eV": 2.06, "density_g_per_cm3": 5.03, "volume_Å3_per_atom": 36.54, "magnetic_order_without_4f_moments": "none", "formation_energy_with_spin_orbit_eV_per_atom": -1.651, "band_gap_with_spin_orbit_eV": 1.23, "least_direct_gap_with_spin_orbit_eV": 1.94, "dimensions_of_bonding": 3, "is_polar": false, "nearest_neighbours_Å": {"Dy–Te": 3.1, "Pr–Te": 3.2, "K–Te": 3.47}, "neighbours": {"K1": "6 Te (4 at 3.47 and 2 at 3.55 Å) [KTe₆ octahedron, angles 79 to 101°]", "K2": "6 Te (2 at 3.47, 2 at 3.49 and 2 at 3.52 Å) [KTe₆ octahedron, angles 79 to 99°]", "Pr": "6 Te at 3.20 Å [PrTe₆ octahedron, angles 86 to 93°]", "Dy": "6 Te (4 at 3.10 and 2 at 3.11 Å) [DyTe₆ octahedron]", "Te1": "1 Dy at 3.11 Å, 2 Pr at 3.20 Å and 3 K (2 at 3.49 and 1 at 3.55 Å)", "Te2": "1 Dy at 3.10 Å, 2 Pr at 3.20 Å and 3 K (2 at 3.47 and 1 at 3.52 Å)"}, "lowest_mixture_of_other_formulas": [{"formula": "KPrTe2", "space_group": "R-3m", "share_of_atoms": 0.667, "formation_energy_eV_per_atom": -1.675, "structure_is_from": "the Materials Project"}, {"formula": "KDyTe2", "space_group": "R-3m", "share_of_atoms": 0.333, "formation_energy_eV_per_atom": -1.656, "structure_is_by_analogy": true}], "energy_above_that_mixture_meV_per_atom": 3}, "structure": {"cell": {"a": 7.901, "b": 13.686, "c": 8.527, "beta": 108.01}, "sites": [["K", "2a", 0, 0, 0], ["K", "4g", 0, 0.3303, 0], ["Pr", "4h", 0, 0.1662, 0.5], ["Dy", "2d", 0, 0.5, 0.5], ["Te", "4i", 0.249, 0, 0.7177], ["Te", "8j", 0.2341, 0.338, 0.7167]], "relaxed_in": "r²SCAN+rVV10", "before_relaxation": {"source": "a calculated one from the Alexandria database", "space_group": "C2/m", "cell": {"a": 7.965, "b": 13.797, "c": 8.674, "beta": 107.84}, "sites": [["K", "2a", 0, 0, 0], ["K", "4g", 0, 0.3309, 0], ["Pr", "4h", 0, 0.1663, 0.5], ["Dy", "2d", 0, 0.5, 0.5], ["Te", "4i", 0.2471, 0, 0.7138], ["Te", "8j", 0.2332, 0.3377, 0.7132]]}}, "notes_on_the_results": {"notes": ["Through its 6 Te, Pr shares edges with 3 Pr and 3 Dy. Through its 6 Te, Dy shares edges with 6 Pr. That count leaves out K.", "No moments survive from a start with parallel spins.", "The band gap is indirect, from Γ to the zone-boundary point k = (0, 1, 0). The least direct gap lies at a point near k = (0, 0.84, 0). Here k is in the reciprocal axes of the conventional cell.", "In VASP's r²SCAN, the gap with spin–orbit coupling is 1.27 eV, against 1.56 eV without it. Its band edges weren't searched for again with spin–orbit coupling, so its gap with that may be too wide."], "on_the_method": {"known_error": "On compounds with a large volume per atom in our tests, it missed measured formation enthalpies by 0.06 eV per atom and volumes by 1.7% on average. Its competing phases and elements may have used any of our builds. Put on one zero, their energies agreed within 0.13 meV per atom in nine of ten, but about one magnetic run in fifty ended in another state."}}, "run_times": {"relaxation_and_ground_state": ["The learned potential PET-OMat, first guess at the structure, which DFT may not use (12 atoms): 8 s on 4 vCPUs (AMD EPYC).", "Our DFT code, r²SCAN+rVV10 single point (12 atoms, 3×3×3 k-mesh, spin-polarised): 32 s on 4 vCPUs (Intel Xeon).", "Our DFT code, r²SCAN+rVV10 relaxation, 2 runs (12 atoms): 11 s (100 k-points, 2 steps) and 12 s (3×3×3 k-mesh, 6 steps) on 16 vCPUs (Intel Xeon).", "Our DFT code, r²SCAN+rVV10 single point with band energies, 2 runs (12 atoms, 3×3×3 k-mesh): 13 s (bands at 52 k-points) and 29 s (bands at 81 k-points) on 16 vCPUs (Intel Xeon).", "Our DFT code, r²SCAN+rVV10 single point with band energies (12 atoms, 3×3×3 k-mesh, bands at 16 k-points): 22 s on 4 vCPUs (Intel Xeon)."]}}